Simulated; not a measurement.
{"formula": "Cs2WBr6", "space_group": "Fm-3m", "property": "a calculation that gave no result", "of": {"calculation": "magnetocrystalline anisotropy", "settings": {"functional": "r2SCAN", "self-consistent": false}}, "method": {"name": "magnetocrystalline anisotropy, for the crystal as relaxed in r²SCAN+U+rVV10 (U = 3 eV on W)", "program": "dft"}, "notes": ["The remaining notes are on the crystal's structure and ground state.", "The magnetic orders were compared without spin–orbit coupling, which is strong on W, and can change which is lowest.", "r²SCAN+U+rVV10 can choose the wrong magnetic order, or give one to a crystal that really has none."], "caution": "The crystal's structure or ground state is in some doubt; see the notes after the results.", "structure": {"cell": {"a": 10.678}, "sites": [["Cs", "8c", 0.25, 0.25, 0.25], ["W", "4a", 0, 0, 0], ["Br", "24e", 0.2397, 0, 0]], "relaxed_in": "r²SCAN+U+rVV10 (U = 3 eV on W)", "starting_structure": "a measured one from the Crystallography Open Database"}, "ground_state": {"method": "r²SCAN+U+rVV10", "program": "dft", "energy_above_hull_meV_per_atom": 0, "magnetic_order": "antiferromagnetic"}, "notes_on_the_results": {"notes": ["The anisotropy is not settled, since r²SCAN loses the gap that the crystal has in its ground state; and since the spins' response to spin–orbit coupling could not be solved in second variation. The finest k-mesh has 64 points, with a smearing of 0.1 eV.", "The remaining notes are on the crystal's structure and ground state.", "The spins lie 7.6 Å or more apart and hardly couple, so they would be paramagnetic at all but the lowest temperatures.", "The gap in r²SCAN+U+rVV10 may be too narrow, but a U on Mo or W can also open a gap in a crystal that is really a metal."]}, "run_times": {"this_calculation": ["r²SCAN single point with force-theorem magnetic anisotropy, stopped by an error (18 atoms, 18 k-points, spin-polarised): 99 s on 16 vCPUs (AMD EPYC).", "r²SCAN single point (18 atoms, 18 k-points, spin-polarised): 4.0 min on 4 vCPUs (AMD EPYC).", "r²SCAN single point, 2 runs (18 atoms, spin-polarised): 27 s (24 k-points) and 30 s (64 k-points) on 16 vCPUs (AMD EPYC).", "pymatgen, Ewald sums of magnetic dipoles: 2 s on 4 vCPUs (Intel Xeon).", "Together these used 58 vCPU-minutes."]}}